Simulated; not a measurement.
{"formula": "Cu3Al", "space_group": "Pmmn", "property": "barrier to an atom's migration", "of": {"atom": "Cu", "mechanism": "interstitial", "path": "the easiest that leads in all three directions"}, "method": {"name": "r²SCAN in a supercell, on paths from nudged elastic bands in the learned potential PET-MAD", "program": "The DFT code, with UPET 0.3.1 and ASE 3.30 for the paths"}, "notes": ["The barrier is the least energy, above the lowest form of one isolated interstitial, at which the hops that were found join into one network in three directions. The energy to make the interstitial, its binding to other defects, and zero-point motion are left out.", "The supercell has 64 atoms and repeats every 9.8 Å, with the crystal's lattice held. The interstitial is neutral, since the crystal is a metal.", "The potential's own values, the hops' lengths and the size corrections come from structures that the learned potential PET-MAD relaxed and DFT didn't. The potential was trained on r²SCAN.", "Each energy has its own size correction, for the strain between the defect and its periodic copies, which the potential finds in a cell of 256 atoms.", "An element's sites are numbered in the order in which the structure lists them.", "Fixed settings of the search for hops, unless a run says otherwise: BFGS relaxes the defect's forms to 0.015 eV/Å or for 150 steps, whichever comes first. A band starts with 5 to 9 images between its ends, and has springs of 1 eV/Å² and the improved tangent. FIRE moves it to 0.3 eV/Å or for 25 steps, and then, with its top image climbing and looser limits for the others, to 0.04 eV/Å or for 80 steps. A band that passes a resting place is split there. A top image that hasn't settled is then moved on its own, by BFGS. A hop is given up if its ends relax to other places, if over 0.12 eV/Å is left on its top image, or if an atom jumps over 2.2 Å between images. In a larger cell BFGS relaxes each form and saddle to 0.01 eV/Å or for 110 steps, with a saddle kept from moving along its band. Any band still running 120 minutes into the search is stopped, and so is any relaxation at 180 minutes.", "Fixed settings of DFT's correction of a hop: it takes up to 10 quasi-Newton steps, which start from the potential's force constants and move no atom over 0.2 Å. They end once the next is predicted to change the energy by under 0.02 eV, or 0.06 after the last that is allowed, and that change is added. A saddle whose first forces reach 0.15 eV/Å (rms) is also tested by a step off it, if any step is left."], "caution": "Some of these results are doubtful; see the notes after them.", "values": {"barrier_in_all_three_directions_eV": 0.19, "hops_calculated_in_DFT": [{"between": "form B and form B", "atoms_move_by_Å": [1.43, 1.15, 0.97], "saddle_above_the_lowest_form_eV": 0.06}, {"between": "form B and form D", "length_Å": 0.85, "saddle_above_the_lowest_form_eV": 0.15}, {"between": "form A and form D", "atoms_move_by_Å": [1.68, 1.34, 1.17], "saddle_above_the_lowest_form_eV": 0.19}], "energy_above_the_lowest_form_eV": {"form A": 0.0, "form B": 0.02, "form C": 0.15, "form D": 0.15}, "neighbours_of_the_atom_that_moves_farthest": {"at_the_limiting_saddle": "5 Cu at 2.14 to 2.46 Å and 2 Al at 2.16 to 2.35 Å", "nearest_other_atom_there": "Cu at 2.87 Å"}, "size_correction_in_the_barrier_eV": -0.07, "by_the_learned_potential_alone": {"barrier_in_all_three_directions_eV": 0.18, "energies_along_the_limiting_hop_without_size_correction_eV": [0.0, 0.05, 0.13, 0.22, 0.24, 0.13, 0.05], "limiting_hop_bows_by_Å": 0.2}}, "structure": {"origin_choice": 2, "cell": {"a": 4.189, "b": 5.119, "c": 4.492}, "sites": [["Cu", "2a", 0.25, 0.25, 0.1661], ["Cu", "4e", 0.25, 0.0009, 0.6627], ["Al", "2b", 0.25, 0.75, 0.1632]], "relaxed_in": "r²SCAN", "starting_structure": "a calculated one from the Materials Project"}, "ground_state": {"method": "r²SCAN", "program": "dft", "energy_above_hull_meV_per_atom": 0, "magnetic_order": "none"}, "notes_on_the_results": {"notes": ["As the potential relaxes it, without DFT, the interstitial can rest in several forms. Form A is a pair of Cu atoms 2.14 Å apart, in place of one on a site of Cu1. Form B, which is 0.01 eV lower, is a pair of Cu atoms 2.11 Å apart, in place of one on a site of Cu2. Form C, which is 0.09 eV higher, is spread out, with 3 Cu atoms off their sites in place of 2, whose sites span 2.55 Å. Form D, which is 0.10 eV higher, is a pair of Cu atoms 2.12 Å apart, in place of one on a site of Cu2.", "For the other forms and 1 of the other saddles, DFT's energy is that of a structure which the potential relaxed and DFT didn't, since DFT's forces on it were already small. The path also needs 1 other kind of hop, with a lower saddle, which this calculation left to the potential.", "On the potential's interstitial and saddle, r²SCAN found forces of 0.06 eV/Å (rms). Relaxing them in r²SCAN moved atoms by up to 0.09 Å. That took 1 step for the interstitial and 1 step for the saddle.", "The easiest path, which crosses the crystal in the ab plane, takes 0.06 eV, by a calculation that rests partly on structures which only the potential relaxed.", "In the supercell the potential has 0.10 eV for the saddle that limits its own easiest path, and on the same structures, with no atom moved, a second potential, PET-OMat, has 0.11 eV.", "The search follows a limited number of forms and hops, and can miss a lower path. Of 40 candidate hops, 20 were followed to a saddle, and 1 of those proved to be several hops in a row."]}, "run_times": {"this_property": ["The learned potential PET-MAD, relaxations and nudged elastic bands for an interstitial's hops (65 atoms, at least 20 paths, minima and saddles relaxed again with 257 atoms): 23 min on 16 vCPUs (AMD EPYC).", "The learned potential PET-MAD, finite-difference Hessian to precondition DFT's steps, 7 runs (65 atoms): 59 to 95 s each on 4 vCPUs (AMD EPYC), summing to 8.7 min.", "r²SCAN single point, 10 runs (65 atoms, 72 k-points): 2.1 to 3.3 min each on 16 vCPUs (AMD EPYC), summing to 26 min.", "Together these used 14 vCPU-hours."]}}